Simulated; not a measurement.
{"formula": "Rb2TaBr4Cl2", "space_group": "C2/m", "property": "band gap", "method": {"name": "HSE06, without phonons or spin–orbit coupling", "program": "dft", "known_error": "In our one test on a magnet of a 4d or 5d metal HSE06's gap was about 2 eV wider than the measured one, and in 44 magnetic insulators of 3d metals it missed by 0.7 eV on average."}, "notes": ["Whether the gap is direct is judged in the zone of the magnetic cell, which is twice as large as the crystal's primitive cell and folds its bands.", "Spin–orbit coupling, which is left out, may change this gap.", "An atomic sphere holds only a third to three quarters of a 4d or 5d ion's spin.", "The remaining notes are on the crystal's structure and ground state.", "The magnetic orders were compared without spin–orbit coupling, which is strong on Ta, and can change which is lowest.", "r²SCAN+rVV10 can choose the wrong magnetic order, or give one to a crystal that really has none."], "values": {"band_gap_eV": 1.53, "gap_type": "indirect, but nearly direct", "least_direct_gap_eV": 1.56, "band_gap_with_spin_orbit_eV": null, "sizes_of_the_largest_moments_within_atomic_spheres_μB": {"Ta": 0.54}}, "structure": {"cell": {"a": 12.108, "b": 7.486, "c": 6.042, "beta": 94.01}, "sites": [["Rb", "4i", 0.3429, 0, 0.7276], ["Ta", "2a", 0, 0, 0], ["Br", "8j", 0.0973, 0.2481, 0.7838], ["Cl", "4i", 0.1497, 0, 0.2704]], "relaxed_in": "r²SCAN+rVV10", "starting_structure": "a calculated one from the Alexandria database"}, "ground_state": {"method": "r²SCAN+rVV10", "program": "dft", "energy_above_hull_meV_per_atom": 11, "band_gap_eV": 0.62, "band_gap_with_spin_orbit_eV": 0.6, "magnetic_order": "antiferromagnetic"}, "notes_on_the_results": {"notes": ["HSE06 with spin–orbit coupling isn't set up here for magnets. The change that the coupling makes in r²SCAN+rVV10 would leave a gap of 1.51 eV, but what it does to this partly filled shell there needn't hold in HSE06."]}, "run_times": {"this_property": ["HSE06 single point with band energies (18 atoms, 18 k-points, bands at 8 k-points, spin-polarised): 62 s on 32 vCPUs (Intel Xeon)."]}}